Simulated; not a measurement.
{"formula": "Fe2B2O5", "space_group": "P-1", "property": "the gap in a hybrid made for molecules, with unscreened exchange at long range", "method": {"name": "a long-range corrected hybrid, starting from the crystal as relaxed in r²SCAN+U (U = 2.5 eV on Fe)", "program": "dft", "settings": {"hybrid": "LC-wPBE"}, "run_in": "LC-ωPBE", "as_run": ["The DFT code calculated the crystal as relaxed in r²SCAN+U, with no atom moved and in its magnetic order, in LC-ωPBE, which has no exact exchange at short range and 100% at long range, on PBE."], "in_general": "CAM-B3LYP (Yanai et al., 2004) and LC-ωPBE (Vydrov and Scuseria, 2006) lack a crystal's screening. Spin–orbit coupling and zero-point motion are left out. Allowing for those, in our tests CAM-B3LYP's gaps were 1 to 3 eV too wide in semiconductors and main-group oxides, and LC-ωPBE's 4 to 5, reaching 5 and 7 with partly filled d shells. CAM-B3LYP was within about 1 eV in alkali halides and alkaline-earth fluorides. The DFT code gives the levels and the moments. Our own scripts find the band edges, taking levels between the k-mesh's points from a like hybrid of shorter range."}, "notes": ["The DFT code calculated the crystal as relaxed in r²SCAN+U, with no atom moved and in its magnetic order, in LC-ωPBE, which has no exact exchange at short range and 100% at long range, on PBE."], "values": {"band_gap_by_LC-ωPBE_in_eV": 9.44}, "structure": {"cell": {"a": 3.265, "b": 6.134, "c": 9.395, "alpha": 104.11, "beta": 90.67, "gamma": 91.83}, "sites": [["Fe", "2i", 0.2373, 0.3636, 0.101], ["Fe", "2i", 0.2652, 0.7908, 0.6373], ["B", "2i", 0.3038, 0.3204, 0.6454], ["B", "2i", 0.3349, 0.8748, 0.1692], ["O", "2i", 0.2139, 0.0866, 0.1792], ["O", "2i", 0.2355, 0.2728, 0.4994], ["O", "2i", 0.2556, 0.5255, 0.7387], ["O", "2i", 0.262, 0.6904, 0.0571], ["O", "2i", 0.4408, 0.1419, 0.7032]], "relaxed_in": "r²SCAN+U (U = 2.5 eV on Fe)", "starting_structure": "a calculated one from the Materials Project"}, "notes_on_the_results": {"notes": ["Band gap (LC-ωPBE): 9.44 eV, indirect. The least direct gap is 9.63 eV. That is in the zone of the magnetic cell, which is twice as large as the crystal's primitive cell and folds its bands. r²SCAN+U's own gap is 2.87 eV, and its least direct gap is 3.00 eV.", "Moments in LC-ωPBE: Fe1 3.42 (3.43 before), Fe2 3.42 (3.43 before) μB, with a net moment of 0.00 μB per formula unit."]}, "run_times": {"this_calculation": ["LC-ωPBE single point (36 atoms, 20 k-points, spin-polarised): 15 min on 16 vCPUs (AMD EPYC).", "The DFT code, double-range-separated hybrid single point with band energies (36 atoms, 20 k-points, bands at 6 k-points, spin-polarised): 17 min on 16 vCPUs (AMD EPYC).", "Together these used 8.4 vCPU-hours."]}}